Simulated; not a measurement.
{"formula": "TlSn2(PO4)3", "space_group": "R-3c", "property": "electric field gradients and quadrupole couplings", "method": {"name": "r²SCAN", "program": "dft", "known_error": "In our tests on 74 crystals, 83 quadrupole couplings of various elements lay typically 10% from the measured ones, and within 25% four times in five, though small ones can be far off."}, "notes": ["The gradients are for atoms at rest. Vzz is the tensor's principal value of largest size. A coupling is the size of eQVzz/h, for the isotope's tabulated quadrupole moment Q (Stone, IAEA, INDC(NDS)-0833, 2021). A site's number counts its element's sites in the structure's order.", "Spin–orbit coupling is left out, which can move the gradients at and beside Tl and Sn. In our tests it moved some heavy elements' by next to nothing, and Bi's in Bi₂Se₃ by over half.", "We haven't compared a gradient at Tl with measurement, so the known error doesn't cover it.", "The remaining notes are on the crystal's structure and ground state.", "The gap in r²SCAN is typically 20 to 30% too narrow, by our tests."], "caution": "The crystal's structure or ground state is in some doubt; see the notes after the results.", "values": {"sites": {"Tl": {"Vzz_1e21_V_per_m2": -13.1, "asymmetry": 0.0}, "Sn": {"Vzz_1e21_V_per_m2": -1.51, "asymmetry": 0.0}, "P": {"Vzz_1e21_V_per_m2": -0.68, "asymmetry": 0.62}, "O1": {"Vzz_1e21_V_per_m2": 12.4, "asymmetry": 0.19, "Vzz_axis": "towards a neighbouring P", "isotope": "17O", "quadrupole_coupling_size_MHz": 7.7, "highest_NQR_line_MHz": 2.29}, "O2": {"Vzz_1e21_V_per_m2": 11.5, "asymmetry": 0.27, "Vzz_axis": "at 14° to its shortest bond (to P)", "isotope": "17O", "quadrupole_coupling_size_MHz": 7.13, "highest_NQR_line_MHz": 2.11}}}, "structure": {"cell": {"a": 8.493, "c": 24.133}, "sites": [["Tl", "6b", 0, 0, 0], ["Sn", "12c", 0, 0, 0.1532], ["P", "18e", 0.2863, 0, 0.25], ["O", "36f", 0.0257, 0.1972, 0.8999], ["O", "36f", 0.0664, 0.2215, 0.2005]], "relaxed_in": "r²SCAN", "starting_structure": "a calculated one from the Materials Cloud three-dimensional crystals database, as copied in the data set Massive Atomic Diversity"}, "ground_state": {"method": "r²SCAN", "program": "dft", "energy_above_hull_meV_per_atom": 6, "magnetic_order": "none"}, "notes_on_the_results": {"notes": ["By Löwdin's projections, O1's p orbital along the axis of Vzz holds 1.51 electrons, and the two across it 1.81 each on average; O2's p orbital along the axis of Vzz holds 1.51 electrons, and the two across it 1.81 each on average. These counts move charge from anions to cations, so they compare only between sites with like neighbours, and to about 0.03 electron. In our tests such counts followed large changes of a gradient, but not always those of about 10%.", "The remaining notes are on the crystal's structure and ground state.", "The crystal lies 6 meV per atom above another structure of this formula, one built by analogy with a form of RbSn₂P₃O₁₂, in space group R-3."]}, "run_times": {"this_property": ["r²SCAN single point with electric field gradients (36 atoms, 108 k-points): 10 s on 16 vCPUs (AMD EPYC).", "r²SCAN single point (36 atoms, 108 k-points): 16 s on 16 vCPUs (AMD EPYC).", "Together these used 6.9 vCPU-minutes."]}}